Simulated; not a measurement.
{"formula": "Cu2S", "space_group": "R-3m", "property": "refractive index and optical absorption", "method": {"name": "r²SCAN by independent particles, moved to HSE06's gap, without excitons, local fields, phonons or spin–orbit coupling", "program": "dft", "known_error": "In our tests on 54 crystals with direct gaps over 1.2 eV, it missed the refractive index measured below the gap by 3% on average, while Abbe numbers were about a quarter too high, and absorption near the edge was often only half the measured."}, "notes": ["The onsets share the error of HSE06's gap. In our tests on 80 compounds of Cu or Ag, HSE06 missed the measured gap by 0.35 eV on average, and was usually too narrow.", "The remaining notes are on the crystal's structure and ground state.", "r²SCAN puts Cu's and Ag's filled d levels too high, so such a compound's gap is typically 0.6 to 1.1 eV too narrow, and can close."], "caution": "Some of these results are doubtful; see the notes after them.", "values": {"refractive_index_at_long_wavelengths": 2.69, "electronic_permittivity": 7.21, "refractive_index_at_589_nm": 3.45, "refractive_index_at_589_nm_by_polarisation": {"across c": 3.27, "along c": 3.79}, "birefringence_at_long_wavelengths": 0.147, "birefringence_at_589_nm": 0.524, "abbe_number": null, "onset_of_direct_absorption_at_1_per_μm_eV": 2.02, "onset_above_band_gap_eV": 0.08, "onset_of_direct_absorption_at_10_per_μm_eV": 2.16, "direct_absorption_at_589_nm_per_μm": 8.1, "efficiency_of_an_ideal_solar_cell_0.5_μm_thick_by_direct_absorption_percent": 21.3}, "structure": {"cell": {"a": 7.014, "c": 8.463}, "sites": [["Cu", "3a", 0, 0, 0], ["Cu", "9d", 0.5, 0, 0.5], ["S", "6c", 0, 0, 0.2618]], "relaxed_in": "r²SCAN", "starting_structure": "a calculated one from the Alexandria database"}, "ground_state": {"method": "r²SCAN", "program": "dft", "energy_above_hull_meV_per_atom": 76, "magnetic_order": "none"}, "notes_on_the_results": {"notes": ["Every transition is moved up by 0.97 eV, which makes the least direct gap 2.02 eV, as in HSE06. The band gap in HSE06 is 1.93 eV, and without phonons nothing is absorbed between the two.", "The transition across r²SCAN's least direct gap, at Γ, is allowed: its Kane energy 2|p|²/m is 3.35 eV, as a mean over polarisations (2.8 across c and 4.4 along c). Several states lie at each end, and the Kane energy is summed over those at one end.", "Up to 9 eV, the mean ε₂, smoothed by 0.1 eV, has peaks of 9.7 at 3.3 eV, 6.7 at 4.6 eV, 5.7 at 5.8 eV and 6.1 at 8.1 eV.", "Light of 589 nm lies above the direct gap, so the index there is the real part of a complex one, which we haven't tested and which can change fast with the wavelength. The mean index rises by 0.1078 from 656 to 486 nm, for an Abbe number of 22.7, which doesn't count, since the crystal absorbs at or near those wavelengths.", "Sunlight (AM1.5G) offers 16.2 mA/cm² above the band gap of 1.93 eV, of which a film 500 nm thick on a mirror, with no reflection at its front, absorbs 14.2 by direct transitions. With only the radiative loss of a perfect absorber with that gap, a film's efficiency would be 21.3%.", "The remaining notes are on the crystal's structure and ground state.", "The crystal's relaxation began in space group C2/m with 6 atoms in the primitive cell, and ended within 0.03 Å of the higher symmetry of space group R-3m.", "Another structure of this formula, one from the Materials Project in space group P2_1/c, lies 57 meV per atom below the crystal.", "Another structure of this formula, one from the Materials Project in space group P4_32_12, lies 52 meV per atom below the crystal."]}, "run_times": {"this_property": ["HSE06 single point with band energies (6 atoms, 128 k-points, bands at 2 k-points): 19 s on 16 vCPUs (AMD EPYC).", "r²SCAN single point with independent-particle optics, 2 runs (6 atoms, 128 k-points): 13 s (1 k-point for the optics, 10 empty bands) and 8.8 min (24 empty bands, k·p interpolation between the k-points) on 4 vCPUs (Intel Xeon).", "Together these used 41 vCPU-minutes."]}}